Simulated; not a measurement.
{"formula": "Ca2AuSn3", "space_group": "Fmmm", "property": "Mössbauer parameters", "of": {"nucleus": "119Sn"}, "method": {"name": "r²SCAN", "program": "dft", "known_error": "In our tests its isomer shifts missed 27 measured ones by 0.12 mm/s on average, and its splittings were typically a quarter off, and too large for tin(II)."}, "notes": ["The parameters are for atoms at rest. Velocities are for the γ ray of 23.87 keV. The splitting has the sign of eQVzz, for the excited level's tabulated quadrupole moment Q of −132 mb (Stone, IAEA, INDC(NDS)-0833, 2021). A site's number counts its element's sites in the structure's order.", "The isomer shift is against CaSnO₃ or SnO₂, from the density at the nucleus by a straight line that is fitted to the measured shifts of 27 sites. How well it ranks similar crystals hasn't been tested.", "Spin–orbit coupling is left out, which can move the gradients at and beside Au and Sn. In our tests it moved some heavy elements' by next to nothing, and Bi's in Bi₂Se₃ by over half.", "Where the asymmetry is near 1, the signs and Vzz's axis say little."], "structure": {"cell": {"a": 8.889, "b": 9.345, "c": 16.175}, "sites": [["Ca", "8f", 0.25, 0.25, 0.25], ["Ca", "8g", 0.2503, 0, 0], ["Au", "8i", 0, 0, 0.3339], ["Sn", "8i", 0, 0, 0.1714], ["Sn", "16m", 0, 0.244, 0.4148]], "relaxed_in": "r²SCAN", "starting_structure": "a guess, made by putting other elements into a known structure and scaling its cell"}, "values": {"sites": {"Sn1": {"isomer_shift_mm_per_s": 1.83, "quadrupole_splitting_mm_per_s": -1.02, "Vzz_1e21_V_per_m2": 10.8, "asymmetry": 0.93, "Vzz_axis": "along b"}, "Sn2": {"isomer_shift_mm_per_s": 1.84, "quadrupole_splitting_mm_per_s": -0.84, "Vzz_1e21_V_per_m2": 9.57, "asymmetry": 0.6, "Vzz_axis": "at 87° to its shortest bond (to Au)"}}, "mean_isomer_shift_mm_per_s": 1.84}, "ground_state": {"method": "r²SCAN", "program": "dft", "energy_above_hull_meV_per_atom": 115, "magnetic_order": "none"}, "notes_on_the_results": {"notes": ["By Löwdin's projections, Sn1's valence shell holds 1.39 s and 3.17 p electrons, of which the p orbital along the axis of Vzz holds 0.87 electrons, and the two across it 1.15 each on average; Sn2's valence shell holds 1.38 s and 3.13 p electrons, of which the p orbital along the axis of Vzz holds 0.87 electrons, and the two across it 1.13 each on average. These counts move charge from anions to cations, so they compare only between sites with like neighbours, and to about 0.03 electron. In our tests such counts followed large changes of a gradient, but not always those of about 10%. In a few test crystals an s electron was worth about +3.6 mm/s of shift, and a p electron −0.4."]}, "run_times": {"this_property": ["r²SCAN single point with electric field gradients, 2 runs (12 atoms): 10 s (256 k-points) and 19 s (576 k-points) on 16 vCPUs (AMD EPYC).", "r²SCAN single point (12 atoms, 252 k-points): 50 s on 4 vCPUs (AMD EPYC).", "Together these used 11 vCPU-minutes."]}}